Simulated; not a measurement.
{"fragment": "HCOOH", "formula": "CH2O2", "covered_by": "(Cp)*, 3 in the cell, or 1.7 a nm²", "abbreviations": {"Cp": "cyclopentadienyl, C5H5"}, "face": "Rh(211)", "about": "Part of a network of reactions for the thermal atomic layer deposition of Rh on itself. The slab was cut from the crystal at rev-vdW-DF2's lattice (a = 3.811 Å), and is 8.4 Å thick, with its lowest 50% of atoms held. It has (111) terraces three atoms wide, between (100) steps. In rev-vdW-DF2's tests of this slab with Cl, CO and an adatom, a finer k-mesh than the energies' moved an energy of adsorption by up to 0.02 eV (1.3%), a wider cell (where the site was the same) by 0.006 eV (0.4%), and more held layers by 0.03 eV (1.7%), where the percentages are of those energies' mean size. The clean slab has no moment in rev-vdW-DF2, but r²SCAN+rVV10 has a magnetic state that is 2 meV an atom lower, which isn't used.", "method": "Plane-wave PAW DFT in our DFT code. rev-vdW-DF2 made the structures and vibrations, from starts that learned potentials proposed, and r²SCAN+rVV10, optB88-vdW and RPBE are single points on those structures. optB88-vdW is close kin to rev-vdW-DF2, so their agreement shows little. RPBE has no dispersion, so it binds large fragments too weakly, to the slab and to each other. A star marks what is adsorbed. Energies are electronic, with no zero-point energy unless they say so. PET-MAD ran with D3 dispersion. The slab is Rh120, with its lowest 60 atoms held, in a cell of 1.78 nm² by 25 Å, with a dipole correction. Its k-mesh is 2×2 shifted for structures and 2×2 shifted for energies, which are extrapolated from a Gaussian smearing of 0.2 eV. Each energy had a search for lower electronic states. rev-vdW-DF2's also tested for a magnet, and the other methods have spin only where it found one. In a bond or a structure the slab's atoms are marked (s) and the layer's (l), and z is from the slab's highest atom under the layer alone. Atoms count as bonded within 1.22 times the sum of their covalent radii plus 0.1 Å, and hollows of different stacking aren't told apart. Wavenumbers are with the slab held still, so by the reduced mass the stretch of a bond to one of its atoms is too low, by up to about half where that atom is much the lighter. The layer is held still too, so the stretch of a heavy atom's bond to one of its light atoms can be several times too low. The layer's copies are spectators, and whatever the equation names is added to them. Every structure has that same count, which stay whole on the slab but are arranged anew, and its energy is taken against the layer alone, as its own search arranged it, which needn't be the lowest way. What is added can squeeze the spectators into the rest of a small cell, which can cost more than on a wide face at this coverage. Only a metal atom that is added, bare or in a complex, may bond to spectators, and not if one of its ligands is their like. Any other bond to one counts as another species, and so as another step. Whether such a layer would form, or last at a process's temperature, isn't tested here.", "the_layer_alone_in_rev-vdW-DF2": {"copies_by_their_bonds": {"C to 1 Rh (×5)": 3}}, "known_errors": ["Against 9 binding energies of H, O and small molecules on Ru, Rh and Ir, derived from measurements, the mean absolute error was 0.33 eV (29% of the mean size) in rev-vdW-DF2, 0.49 (43%) in r²SCAN+rVV10, 0.33 (29%) in optB88-vdW and 0.29 (25%) in RPBE. In rev-vdW-DF2, all of them were too strong. RPBE's error is mostly that of NH₃ and two alkanes, which it binds too weakly or not at all. In rev-vdW-DF2, 7 differences between them of over 0.2 eV (0.61 on average) were 25% off, and 100% had the right sign. So rev-vdW-DF2 missed our pass mark (0.2 eV and 25%, with differences under 50% off and 85% right in sign). Trends between faces are barely tested. No measured case had a halogen, a precursor or a large ligand, or was on Mo or a compound.", "That check is of clean faces. Among spectators only two values were checked, water's binding among O on Ru and CO's barrier to burning among O on Rh (with 0.44 of a layer, against the measured 0.5), and the mean absolute error was 0.18 eV (20% of the mean size) in rev-vdW-DF2, 0.33 (37%) in r²SCAN+rVV10, 0.18 (21%) in optB88-vdW and 0.27 (30%) in RPBE. These are too few for a pass.", "A lower arrangement may exist. A fragment that is no step's reactant has seldom had such a start.", "Of 161 random states and tops on covered faces, a search twice as long from another seed found one lower by over 0.1 eV for 29 (18%), by 1.12 eV at most, and only a higher one for 25. It found one for 1 of the 2 that had none.", "In 14 random cases with no spin in the narrower cells, VASP's r²SCAN+rVV10 gave the saddles' heights over their two ends within 0.008 eV of this program's on average (1.0% of their mean size), and 0.04 eV at worst."], "search": "The learned potential PET-MAD relaxed 66 starts, and then 32 changes to the lowest. Some were set aside, as it broke up (1 start). Another learned potential relaxed the lowest again. DFT relaxed 4 of the proposed structures.", "reaction": "HCOOH(g) → HCOOH*", "its_energy_eV": {"covered": {"rev-vdW-DF2": -0.98, "r²SCAN+rVV10": -1.18, "optB88-vdW": -1.03, "RPBE": -0.17, "range": "1.01 eV, 120% of their mean size (0.20 eV without RPBE)", "signs": "agree"}, "clean": {"rev-vdW-DF2": -1.0, "r²SCAN+rVV10": -1.19, "optB88-vdW": -1.03, "RPBE": -0.38}}, "rise_from_the_clean_face_eV": {"rev-vdW-DF2": 0.01, "r²SCAN+rVV10": 0.01, "optB88-vdW": -0.01, "RPBE": 0.21, "range": "0.22 eV, of values near zero (0.02 eV without RPBE)", "signs": "too near zero to tell"}, "in_rev-vdW-DF2": {"bonded": "O to 1 Rh", "bonded_on_the_clean_face": "O to 1 Rh", "bonds_to_the_slab_Å": {"O1–Rh(s)": [2.17]}, "own_bonds_Å": {"O1–C2": 1.24, "C2–H3": 1.1, "C2–O4": 1.31, "O4–H5": 1.03}, "bader_charge_e": -0.06, "bader_charges_e": {"O1": -1.12, "C2": 1.56, "H3": 0.09, "O4": -1.12, "H5": 0.54}, "work_function_eV": {"the_layer_alone": 4.18, "with_it": 4.0}, "wavenumbers_cm-1": "40 74 123 136 237 263 652 734 969 1124 1287 1345 1597 2698 2989", "to_the_nearest_spectators_Å": ["O1–H(l) 2.32", "C2–H(l) 2.75", "O4–H(l) 2.85"], "structure_Å": "O1 0.00 0.00 2.10; C2 1.09 0.29 2.61; H3 1.21 0.31 3.70; O4 2.20 0.59 1.98; H5 2.07 0.54 0.96; Rh(s) -0.37 -0.11 -0.03; H(l) -1.22 -1.96 2.24; H(l) -0.06 2.79 2.57; H(l) 4.08 2.73 2.09"}, "notes": ["Some of the clean face's values are from a cell of another width."], "run_times": ["a search for a fragment's layers with the learned potential PET-MAD (220 atoms): 8,551 s on 16 vCPUs (AMD EPYC).", "anneals by molecular dynamics, and relaxations with a learned potential, and not DFT (150 atoms): 144 s on one shared H100.", "relaxations with a learned potential, and not DFT, 2 runs (150 to 155 atoms): 2 s each on one shared H100.", "rev-vdW-DF2 relaxation of a slab in our DFT code, 8 runs (150 to 155 atoms): 359 to 1,221 s each on 16 vCPUs (AMD EPYC, Intel Xeon).", "rev-vdW-DF2 single point on a slab in our DFT code, with a search for lower electronic states, 4 runs (150 to 155 atoms): 117 to 613 s each on 16 vCPUs (AMD EPYC, Intel Xeon).", "a search for a fragment's poses with the learned potential PET-MAD (125 atoms): 779 s on 16 vCPUs (AMD EPYC).", "a search for a fragment's poses among spectators with the learned potential PET-MAD (155 atoms): 461 s on 16 vCPUs (AMD EPYC).", "r²SCAN+rVV10 single point on a slab in our DFT code, with a search for lower electronic states, 2 runs (150 to 155 atoms): 278 to 335 s each on 16 vCPUs (AMD EPYC).", "optB88-vdW single point on a slab in our DFT code, with a search for lower electronic states, 2 runs (150 to 155 atoms): 101 to 198 s each on 16 vCPUs (AMD EPYC, Intel Xeon).", "RPBE single point on a slab in our DFT code, with a search for lower electronic states, 2 runs (150 to 155 atoms): 78 to 114 s each on 16 vCPUs (AMD EPYC, Intel Xeon).", "rev-vdW-DF2 force constants of an adsorbate by finite differences in our DFT code (155 atoms): 2,170 s on 16 vCPUs (Intel Xeon)."]}